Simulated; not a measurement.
{"formula": "PbSe2", "space_group": "Pa-3", "property": "point defect", "of": {"defect": "As on Se's site"}, "method": {"name": "HSE06 supercell at one k-point, with the atoms held where r²SCAN+rVV10 left them after a search in PBEsol, and corrected for its size", "program": "VASP 6.6.1, with our DFT code for the band gap and the permittivities, and pydefect 0.10.1 for the correction"}, "notes": ["Charges from +1 to −3 were calculated, in a supercell of 48 atoms whose images lie 12.4 Å apart. There, at one mean-value k-point, away from Γ, VASP relaxed 16 defect structures with PBEsol, and then, with r²SCAN+rVV10, the best at each charge that the defect held. A relaxation stops, often at its first step in the second functional, once it is predicted to gain under 4 meV more in the first or 8 meV in the second, and that gain is counted. One that runs out of steps may have up to 50 meV left. The size correction (after Kumagai and Oba) uses a static permittivity of 24.", "Only the nearest neighbours are listed, so longer bonds may be left out.", "The remaining notes are on the crystal's structure and ground state.", "The ground state's two gaps alone don't show whether spin–orbit coupling has inverted the bands.", "Without spin–orbit coupling, the gap in r²SCAN+rVV10 of a compound of Pb, Bi or Po can be far wider than the real one, as it is in PbTe and Bi₂Te₃.", "With spin–orbit coupling a gap in r²SCAN+rVV10 is usually too narrow, unless the bands are inverted, so it needn't be nearer the real one than the gap without."], "caution": "Some of these results are doubtful; see the notes after them.", "structure": {"cell": {"a": 7.179}, "sites": [["Pb", "4a", 0, 0, 0], ["Se", "8c", 0.4048, 0.4048, 0.4048]], "relaxed_in": "r²SCAN+rVV10", "starting_structure": "a calculated one from the Open Quantum Materials Database"}, "values": {"host_band_gap_eV": 0.92, "stable_charges": null, "transition_levels": [{"charges": "0/-1", "above_valence_band_eV": null, "below_conduction_band_eV": null}, {"charges": "-1/-3", "above_valence_band_eV": null, "below_conduction_band_eV": null}]}, "ground_state": {"method": "r²SCAN+rVV10", "program": "our DFT code", "energy_above_hull_meV_per_atom": 67, "magnetic_order": "none"}, "repeats": [{"of": "the study of a defect in HSE06", "report": ["Where the record gives no value, any figure that this repeat has for it isn't a value either.", "Our DFT code repeated one HSE06 run for each charge that counts, on the structure that was picked from VASP's runs, with its own PAW files. Counting from the valence-band top, it has (0/−1) shallow, under 0.01 eV from the valence-band top by a hydrogen-like model (shallow, under 0.01 eV from the valence-band top by a hydrogen-like model); (−1/−3) at 0.07 eV (0.10 eV). VASP's values are in brackets. Any hydrogen-like estimate comes from our DFT code's own mass. The gap, the step from the supercell's k-point to the true valence-band top and the permittivity weren't repeated. Our DFT code's orbitals weren't examined, so VASP's runs decide which states count. A shallow level is a hydrogen-like estimate, and the search for a deeper state wasn't repeated.", "VASP finds no donor level, and the states that our DFT code repeated give none."], "run_times": {"this_calculation": ["Our DFT code, HSE06 single point, 4 runs (48 atoms, 1 k-point): from 57 s to 3.1 min (spin-polarised, charged cell) on 16 vCPUs (AMD EPYC), summing to 6.5 min.", "pydefect, finite-size charge corrections, 3 runs: 2 to 3 s each on 4 vCPUs (AMD EPYC), summing to 8 s.", "Our DFT code, r²SCAN+rVV10 single point with band energies (12 atoms, 54 k-points, bands at 26 k-points): 20 s on 4 vCPUs (AMD EPYC).", "Together these used 1.8 vCPU-hours."]}}], "notes_on_the_results": {"notes": ["VASP then ran HSE06 on four of the defect's structures and on the perfect cell, with the atoms held. Those are the states that were stable in r²SCAN or might become so, and the hybrid hasn't tested any other charge. The valence-band top is the perfect cell's highest level, moved by r²SCAN's step from its k-point to the true top, and the gap of 0.9 eV is HSE06's by our DFT code. These values leave out spin–orbit coupling, which narrows the ground state's gap by 0.44 eV.", "A carrier that is widely spread in r²SCAN isn't shown to be localised in the hybrid. In so small a cell its exchange with itself and the size correction then make its level too deep, so that isn't settled. In our tests such acceptors came out 0.15 to 0.35 eV deeper than measured.", "As the Fermi level rises through the gap, the defect's charge seems to go from 0 to −1, then −3. (0/−1) is shallow: no deeper state of its hole was found, and a hydrogen-like model with a calculated band mass of 0.27 free-electron masses binds it by under 0.01 eV. (−1/−3) isn't settled, and came out 0.10 eV above the valence-band top and 0.82 eV below the conduction-band bottom. It takes more than one electron at once, but there the charge −2 lies 0.04 eV higher by a hydrogen-like estimate, so near that a negative U isn't shown. No positive state was found to be stable in the gap.", "Counting from the valence-band top, the study from r²SCAN+rVV10's energies, in the same gap, has (0/−1) shallow, under 0.01 eV from the valence-band top by a hydrogen-like model; (−1/−2) shallow, about 0.025 eV from the valence-band top by a hydrogen-like model; (−2/−3) shallow, about 0.055 eV from the valence-band top by a hydrogen-like model.", "At a charge of −1, it has 1 Se at 2.40 Å, where Se had 1 Se at 2.37 Å. At a charge of −3, it has 1 Se at 2.41 Å and 1 Pb at 2.82 Å, where Se had 1 Se at 2.37 Å, and lies 0.4 Å off the site, and one Se atom has moved 1.2 Å towards the defect's site.", "At a charge of −3 at least one starting structure didn't settle, or rearranged the whole cell, and is left out.", "The remaining notes are on the crystal's structure and ground state.", "Another structure of this formula, one from the Materials Project in space group I4/mcm, lies 37 meV per atom below the crystal."], "on_the_method": {"known_error": "Only two deep acceptors' levels were checked, which were 0.06 and 0.13 eV deeper than measured."}}, "run_times": {"this_property": ["Our DFT code, r²SCAN single point, 2 runs (12 atoms): 8 s (32 k-points) and 10 s (108 k-points) on 4 vCPUs (AMD EPYC).", "Our DFT code, r²SCAN single point with band energies, 3 runs (12 atoms, 54 k-points): from 10 s (bands at 7 k-points) to 17 s (bands at 36 k-points) on 4 vCPUs (AMD EPYC), summing to 40 s.", "Our DFT code, HSE06 single point with band energies (12 atoms, 54 k-points, bands at 2 k-points): 82 s on 16 vCPUs (AMD EPYC).", "Our DFT code, r²SCAN single point with band energies (12 atoms, 54 k-points, bands at 4 k-points): 8 s on 4 vCPUs (AMD EPYC).", "Our DFT code, r²SCAN DFPT Γ-point phonons, permittivity and Born charges with their ground state (12 atoms, 54 k-points, 6×6×6 k-mesh for the density and further k-points of its own for the field's response): 64 s on 16 vCPUs (AMD EPYC).", "pydefect, finite-size charge corrections, 21 runs: 2 to 3 s each on 4 vCPUs, summing to 52 s.", "Its runs, timed or not, include those on the perfect crystal, and the semilocal search for the defect's structures."]}}